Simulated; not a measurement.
{"formula": "AgAuZn", "space_group": "P6_3/mmc", "property": "orbital make-up of the electronic states", "method": {"name": "r²SCAN, with Löwdin's projections of the states", "program": "our DFT code", "known_error": "In our tests on 61 crystals, our DFT code and VASP agreed within 0.05 eV on a centre and 1 point on a share nine times in ten, but another choice of orbitals often changes a share by 10 to 60% of itself, and typically moves a centre by 0.1 eV, or by 0.3 for an early metal's d and 0.7 for a metal's p."}, "notes": ["Our DFT code projects the states on free atoms' orbitals, made orthogonal by Löwdin's method, and our own script averages over energy, so counts and shares are approximate.", "A shell's centre is the mean energy of the middle 80% of its filled states, over all its element's atoms, and its marks are the means around their 10% and 90% points. Its count includes its share of the bonds, so a formally empty shell has one too.", "In our tests against measurement (in arXiv:1505.05245 and arXiv:2007.11150), r²SCAN put the d states of Zn and Cd 1.6 to 3.2 eV too high.", "Energies are from the Fermi level, and states are counted down to −12 eV, or −17 for Zn 3d. A shell may have gaps between its marks, so its centre is a mean and needn't be a level. Weight in a distant band can pull a mark far out, and the centre too.", "Densities of states are of both spins, and are converged to about 5%, except beside narrow peaks and in dips. Those at the Fermi level are averaged over about 0.1 eV, so beside a steep edge they take in its tail.", "These states are calculated without spin–orbit coupling, which would split Au 5d."], "caution": "Some of these results are doubtful; see the notes after them.", "structure": {"cell": {"a": 4.49, "c": 5.62}, "sites": [["Ag", "2a", 0, 0, 0], ["Au", "2c", "1/3", "2/3", 0.25], ["Zn", "2d", "1/3", "2/3", 0.75]], "relaxed_in": "r²SCAN", "starting_structure": "a guess, made by putting other elements into another crystal's structure, and relaxing or resizing it with learned potentials"}, "values": {"filled_shells": {"Ag 4d": {"electrons_per_atom": 9.9, "centre_eV": -4.86, "lower_mark_eV": -6.4, "upper_mark_eV": -3.5}, "Au 5d": {"electrons_per_atom": 9.8, "centre_eV": -4.83, "lower_mark_eV": -6.7, "upper_mark_eV": -3.5}, "Zn 3d": {"electrons_per_atom": 10.0, "centre_eV": -7.65, "lower_mark_eV": -7.9, "upper_mark_eV": -6.6}}, "states_at_the_fermi_level_per_eV_per_atom": 0.27, "mean_states_per_eV_per_atom_in_ranges_from_the_fermi_level": {"−1.5 to 0 eV": 0.27, "−0.3 to 0 eV": 0.29, "0 to 0.3 eV": 0.26, "0 to 1.5 eV": 0.22}, "shares_at_the_fermi_level_percent": {"Au 5d": 7, "Ag 4d": 6, "Zn 3d": 1, "the rest": 87}, "states_at_the_fermi_level_per_eV_per_atom_of_its_element": {"Ag 4d": 0.045, "Au 5d": 0.056, "Zn 3d": 0.005}}, "ground_state": {"method": "r²SCAN", "program": "our DFT code", "energy_above_hull_meV_per_atom": 0, "magnetic_order": "none"}, "notes_on_the_results": {"notes": ["Within 1.5 eV of the Fermi level the density of states, per eV and atom and averaged over about 0.1 eV, is highest (0.29) at −0.25 eV. Within 1.5 eV of the Fermi level it is lowest (0.19) at +0.90 eV.", "The rest of the states lies in shells that aren't named, such as most elements' outer s, or in no orbital, as between the atoms. At the Fermi level it is so large that the named shells are a poor description. Most metals' empty p shells aren't projected on, so their neighbours' counts and shares take in part of that weight.", "The remaining notes are on the crystal's structure and ground state.", "Learned potentials relaxed some other structures of this formula and put them higher, and DFT didn't calculate them, so one may still be lower."]}, "run_times": {"this_property": ["Our DFT code, r²SCAN single point with density of states (6 atoms, 567 k-points, 3,468-point k-mesh for the density of states): 21 s on 4 vCPUs (AMD EPYC)."]}}